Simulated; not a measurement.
{"formula": "Ba2SrSn2O7", "space_group": "I4/mmm", "property": "electronic permittivity and Born charges", "method": {"name": "HSE06 perturbation theory, with the ions held, on the structure from r²SCAN", "program": "dft", "known_error": "In our tests of HSE06 on 19 crystals without moments, the electronic permittivity was typically 2% from the measured one, and at worst 35% too low."}, "notes": ["The indices and the reflectance, at normal incidence, hold well below the gap and above the vibrations, and the polarisability is by Clausius and Mossotti's relation. A single permittivity is a mean over directions, and the single index and the reflectance follow from the mean electronic permittivity. The principal indices are listed lowest first, and the birefringence is their spread.", "Tensors have x along a and y in the plane of a and b, and a Born tensor is that of the atom at its site's listed position, with a row for each direction of the field. An element's sites are numbered in the structure's order.", "The structure's stability wasn't tested in HSE06.", "The values leave out spin–orbit coupling.", "The remaining notes are on the crystal's structure and ground state.", "The gap in r²SCAN is typically 20 to 30% too narrow, by our tests."], "structure": {"cell": {"a": 4.114, "c": 21.417}, "sites": [["Ba", "4e", 0, 0, 0.1844], ["Sr", "2a", 0, 0, 0], ["Sn", "4e", 0, 0, 0.4052], ["O", "2b", 0, 0, 0.5], ["O", "4e", 0, 0, 0.3087], ["O", "8g", 0, 0.5, 0.0921]], "relaxed_in": "r²SCAN", "starting_structure": "a calculated one, made by putting other elements into a structure from the Materials Project or the Crystallography Open Database and relaxing it with the learned potential PET-OMat"}, "values": {"electronic_permittivity": 3.79, "refractive_index": 1.95, "principal_refractive_indices": [1.942, 1.942, 1.952], "birefringence": 0.01, "reflectance_below_the_gap": 0.103, "electronic_polarisability_Å3_per_formula_unit": 20.8, "electronic_permittivity_tensor": [[3.77, 0, 0], [0, 3.77, 0], [0, 0, 3.81]], "born_charges_e": [{"site": "Ba", "mean": 2.67, "tensor": [[2.6, 0, 0], [0, 2.6, 0], [0, 0, 2.8]]}, {"site": "Sr", "mean": 2.6, "tensor": [[2.58, 0, 0], [0, 2.58, 0], [0, 0, 2.64]]}, {"site": "Sn", "mean": 4.26, "tensor": [[4.39, 0, 0], [0, 4.39, 0], [0, 0, 4.01]]}, {"site": "O1", "mean": -2.3, "tensor": [[-1.77, 0, 0], [0, -1.77, 0], [0, 0, -3.34]]}, {"site": "O2", "mean": -2.36, "tensor": [[-2.14, 0, 0], [0, -2.14, 0], [0, 0, -2.8]]}, {"site": "O3", "mean": -2.36, "tensor": [[-3.3, 0, 0], [0, -1.95, 0], [0, 0, -1.83]]}]}, "ground_state": {"method": "r²SCAN", "program": "dft", "energy_above_hull_meV_per_atom": 15, "magnetic_order": "none"}, "run_times": {"this_property": ["HSE06 single point (12 atoms, 25 k-points): 9 s on 16 vCPUs (AMD EPYC).", "HSE06 DFPT permittivity and Born charges with their ground state (12 atoms, 25 k-points, further k-points of its own for the field's response): 40 s on 16 vCPUs (AMD EPYC).", "Together these used 13 vCPU-minutes."]}}